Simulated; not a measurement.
{"material": "amorphous Al₅₄La₄₆ oxide", "nominal_atomic_percent": {"Al": 21.6, "La": 18.4, "O": 60.0}, "how_its_cells_were_made": "The learned potential PET-MAD-S 1.6 cooled 6 melts of about 100 atoms (starting temperature 3500 to 4000 K) at 76 to 88 K/ps, with its pressure corrected to DFT's, to 45% of their starting temperature, and then to 300 K in a few ps. VASP, in r²SCAN+rVV10 without spin, then relaxed each glass's atoms and volume at 0 K. Springs kept the hot anions from pairing. So fast a quench leaves more disorder than a real glass has, and the composition may really crystallise or unmix.", "cells": 6, "density": {"method": "The volume that VASP's r²SCAN+rVV10 gave after the learned potential's quench.", "known_error": "It was 4% from the measured density (root mean square) in 45 oxide glasses and dense films.", "g_per_cm3": 4.83}, "thermal_conductivity": {"method": "Calculated by the harmonic theory of Allen and Feldman, in r²SCAN+rVV10 without spin, by our plane-wave PAW DFT code. That relaxed each cell's atoms again at its volume, to 0.003 eV/Å, and found its force constants by perturbation theory, at 500 eV and Γ. They were interpolated to 4×4×4 wavevectors, with the long-ranged forces of the Born charges. A mode's diffusivity sums its couplings to the others by the heat flux, and we gave that sum's delta function a Gaussian's standard deviation of 1.1 meV, which is four spacings of the lower half of the modes. The modes have Bose–Einstein statistics, and the structure is frozen at every temperature. Anharmonicity, the long free paths of sound waves, any electrons' heat and a film's interfaces are left out.", "known_error": "It usually reads low, and it failed its check on films. For about 55 bulk oxide glasses at room temperature, it gave a median 0.8 of the measured value, and 0.65 to 1.1 for eight in ten. About a quarter of those were measured as diffusivities, which we multiplied by our own heat capacities. For 19 oxide and nitride films the median was 0.8 too, but that range was 0.5 to 1.6, and it predicted the changes between one laboratory's films no better than assuming none. In–Zn and In–Ga–Zn oxides read 0.45 to 0.75, and no oxide of Hf or Zr could be checked. Other temperatures are nearly unchecked, and the cold values can be much lower still, as Si₃N₄'s was at 100 K.", "numerical_tests": "In tests on three to fourteen oxide cells each, other k-points, a higher cutoff or HSE06 moved the value at 300 K by under 2%. Twice the atoms moved Al₂O₃'s by 2%, and SiO₂'s by −1 ± 8%. VASP's force constants, with our own sum, agreed within 3% in two cells.", "cautions": ["Some of these results are doubtful; see the notes after them."], "at_300_k_w_per_m_k": 0.79, "its_standard_error_over_the_cells": 0.01, "by_cell_at_300_k_w_per_m_k": {"1": 0.769, "2": 0.766, "3": 0.837, "4": 0.753, "5": 0.808, "6": 0.805}, "thermal_diffusivity_at_300_k_mm2_per_s": 0.364, "by_temperature_w_per_m_k": {"100 K": 0.39, "150 K": 0.545, "200 K": 0.656, "250 K": 0.734, "300 K": 0.79, "400 K": 0.859, "500 K": 0.898, "600 K": 0.922}, "notes_on_the_results": {"cautions": ["In cell 6, some interpolated modes away from Γ are imaginary, and are left out."]}}, "minimum_thermal_conductivity": {"method": "Cahill and Pohl's formula, for comparison, with the speeds of sound from Voigt's averages of VASP's r²SCAN+rVV10 elastic constants. For those a learned potential proposed how the ions follow a strain.", "known_error": "For about 75 oxides and nitrides, the value at 300 K was a median 1.0 times the measured one, and 0.7 to 1.6 for eight in ten. Such cells' Young's moduli average about a fifth under the measured ones, so the speeds are probably a tenth low.", "longitudinal_and_transverse_speeds_km_per_s": [5.34, 2.78], "at_300_k_w_per_m_k": 0.93, "at_high_temperature_w_per_m_k": 1.0}, "thermodynamics": {"method": "Our harmonic sums over the same r²SCAN+rVV10 modes of our DFT code, at constant volume.", "known_error": "They weren't checked against measurements. They leave out anharmonicity, expansion, the glass transition and the configurational entropy.", "heat_capacity_j_per_g_k": {"100 K": 0.189, "150 K": 0.281, "200 K": 0.352, "250 K": 0.407, "300 K": 0.449, "400 K": 0.504, "500 K": 0.536, "600 K": 0.556}, "vibrational_entropy_at_300_k_j_per_k_and_mole_of_atoms": 19.7, "zero_point_energy_mev_per_atom": 71.9}, "vibrations": {"method": "Our sums over the same harmonic r²SCAN+rVV10 modes and Allen–Feldman diffusivities of our DFT code, with the cells pooled. A participation ratio is 1 where all atoms share a mode's energy equally.", "known_error": "They weren't checked against measurements. In four cells of various glasses, VASP's wavenumbers agreed within about 5 cm⁻¹ (root mean square). So small a cell describes the lowest band poorly, and overstates a localised mode's participation ratio.", "columns": ["per cent of the modes", "their mean diffusivity in mm²/s", "per cent of the conductivity at 300 K", "their mean participation ratio at Γ", "per cent of the infrared intensity at Γ, by the Born charges of every cell"], "by_wavenumber_per_cm": {"0 to 50": [2.0, 0.789, 6.0, 0.12, 0.3], "50 to 100": [8.0, 0.485, 14.2, 0.18, 1.3], "100 to 150": [9.3, 0.412, 13.8, 0.27, 3.8], "150 to 200": [8.4, 0.358, 10.6, 0.4, 6.7], "200 to 250": [8.0, 0.342, 9.3, 0.44, 6.5], "250 to 300": [8.0, 0.36, 9.3, 0.41, 7.2], "300 to 350": [7.5, 0.365, 8.4, 0.4, 7.3], "350 to 400": [7.1, 0.378, 7.7, 0.41, 7.5], "400 to 450": [6.3, 0.392, 6.6, 0.41, 7.2], "450 to 500": [4.8, 0.357, 4.3, 0.36, 4.3], "500 to 550": [4.1, 0.264, 2.4, 0.31, 3.8], "550 to 600": [3.6, 0.209, 1.5, 0.25, 4.6], "600 to 650": [4.1, 0.183, 1.4, 0.23, 6.6], "650 to 700": [4.0, 0.19, 1.3, 0.2, 7.4], "700 to 750": [4.1, 0.174, 1.1, 0.19, 7.4], "750 to 800": [3.9, 0.181, 0.9, 0.17, 8.0], "800 to 850": [3.4, 0.207, 0.8, 0.15, 5.5], "850 to 900": [2.3, 0.143, 0.3, 0.09, 2.6], "900 to 950": [0.7, 0.057, 0.0, 0.03, 1.2], "950 to 1000": [0.3, 0.054, 0.0, 0.02, 0.7]}}, "dielectric_response": {"method": "Perturbation theory in r²SCAN+rVV10 by our DFT code, on a shifted 2×2×2 mesh, with the ions' part from the harmonic modes at Γ. One soft mode can dominate that part in a cell, so these are medians over every cell.", "known_error": "These weren't themselves checked against measurements. In 356 oxide cells both constants were a median 2% above those of a method in VASP, whose static constant erred by about 25% against measured oxides. That one was 1.6 to 1.8 times too high for five of nine films with much La or Zr, and only 0.4 to 0.6 of the four highest measured constants, those of Nb₂O₅, SrTa₂O₆, LaLuO₃ and a bismuth borate.", "electronic_dielectric_constant": 3.49, "static_dielectric_constant": 16.5, "mean_born_charges_e": {"Al": 2.66, "La": 3.99, "O": -2.18}}, "run_times": ["r²SCAN+rVV10 relaxation, perturbation theory with a field and Allen–Feldman sums in our DFT code, 6 runs (100 atoms): 397 to 584 s each on 16 vCPUs (AMD EPYC)."]}